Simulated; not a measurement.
{"formula": "MnZrF6", "space_group": "C2/m", "property": "phonon spectrum", "method": {"name": "harmonic phonons by finite displacements in r²SCAN+U+rVV10", "program": "Our DFT code for the forces and phonopy 4.13 for the interpolation, with our own scripts for the force constants and sums", "known_error": "In our tests of r²SCAN, 11 of 136 crystals with a measured structure had an imaginary mode, and in 7 crystals whose lowest mode was at 20i to 73i cm⁻¹, VASP's lay within 9 cm⁻¹ of it."}, "notes": ["The force constants are from frozen waves at 6 distinct wavevectors, on a superlattice that is at least 9 Å across.", "The LO–TO splitting is from Born charges and ε∞ found by perturbation theory in our DFT code with PBEsol+U, on the crystal as relaxed in PBEsol+U, with a U of 3.9 eV on Mn, so the longitudinal modes and the highest frequency are less sure than the rest.", "The optical frequencies at Γ are without the shift of the longitudinal modes.", "The zone's boundary is listed only where a wave doubles the cell.", "The dispersion's lines are in the reciprocal axes of the conventional cell, and run from Γ up to the wave that doubles the primitive cell. A point with * is interpolated, which is least sure for the lowest branches, and can make a real mode imaginary. At ζ = 0 the longitudinal modes have their shift for that direction. On a superlattice under 10 Å across, a low mode with * can be off by half or more, as one was in our test of HfVGe.", "A negative frequency is an imaginary one.", "Wavevectors q are in the reciprocal axes of the conventional cell. After ≡ comes the shortest equivalent one.", "The remaining notes are on the crystal's structure and ground state.", "In our tests on five chlorides and bromides, the gap in r²SCAN with a U was up to 1.5 eV too narrow. We have tested no fluoride, whose gap may be several eV too narrow.", "r²SCAN+U+rVV10 can choose the wrong magnetic order, or give one to a crystal that really has none."], "caution": "Some of these results are doubtful; see the notes after them.", "values": {"has_imaginary_modes": true, "most_imaginary_frequency_cm-1": -23, "most_imaginary_at": "Γ", "highest_frequency_cm-1": 669, "optical_frequencies_at_gamma_cm-1": [-23, 66, 120, 139, 146, 159, 175, 194, 235, 242, 243, 252, 281, 295, 330, 441, 450, 485, 500, 517, 600], "highest_longitudinal_frequency_at_gamma_cm-1": 669, "frequencies_at_zone_boundary_cm-1": {"q = (1, 0, 0) ≡ (0, 1, 0)": [-19, 21, 48, 64, 71, 113, 124, 143, 164, 170, 201, 221, 243, 252, 272, 282, 305, 327, 447, 492, 500, 518, 528, 600], "q = (0, 0, 1/2)": [15, 44, 84, 87, 130, 135, 141, 167, 169, 202, 203, 205, 212, 225, 252, 265, 309, 379, 445, 447, 487, 489, 611, 635], "q = (1/2, 1/2, 1/2)": [44, 50, 59, 61, 94, 118, 130, 137, 154, 167, 199, 212, 224, 256, 269, 300, 324, 348, 448, 472, 512, 526, 527, 605], "q = (1, 0, 1/2) ≡ (0, 1, 1/2)": [48, 60, 99, 101, 105, 120, 140, 143, 186, 194, 199, 212, 239, 250, 251, 255, 313, 334, 475, 477, 487, 496, 558, 602], "q = (1/2, 1/2, 0)": [55, 56, 88, 92, 118, 124, 140, 168, 178, 196, 206, 206, 212, 244, 252, 258, 311, 351, 455, 465, 491, 492, 598, 606]}, "dispersion_cm-1": {"(ζ, 0, 0)": {"ζ = 0": [-23, 0, 0, 0, 66, 134, 139, 146, 175, 183, 194, 235, 242, 243, 253, 282, 330, 352, 441, 450, 485, 516, 600, 639], "ζ = 1/4*": [16, 25, 62, 82, 90, 129, 141, 146, 166, 190, 199, 221, 242, 245, 247, 272, 319, 357, 441, 459, 486, 506, 601, 633], "ζ = 1/2*": [30, 52, 83, 102, 114, 140, 141, 161, 175, 181, 195, 212, 230, 241, 253, 264, 310, 351, 442, 482, 488, 491, 586, 620], "ζ = 3/4*": [13, 68, 71, 83, 93, 111, 139, 152, 163, 173, 209, 229, 231, 237, 269, 271, 312, 331, 446, 485, 495, 512, 548, 607], "ζ = 1": [-19, 21, 48, 64, 71, 113, 124, 143, 164, 170, 201, 221, 243, 252, 272, 282, 305, 327, 447, 492, 500, 518, 528, 600]}, "(0, ζ, 0)": {"ζ = 0": [-18, 0, 0, 0, 66, 120, 142, 146, 159, 194, 200, 235, 243, 252, 265, 281, 295, 330, 450, 485, 500, 517, 529, 600], "ζ = 1/4*": [-20, 9, 28, 35, 74, 120, 136, 138, 167, 193, 197, 225, 242, 252, 267, 283, 297, 330, 447, 486, 503, 516, 529, 601], "ζ = 1/3*": [-20, 12, 35, 45, 77, 121, 134, 134, 171, 189, 199, 220, 241, 253, 268, 284, 299, 330, 446, 487, 504, 515, 528, 601], "ζ = 1/2*": [-19, 17, 44, 60, 80, 122, 126, 132, 178, 179, 203, 209, 241, 253, 270, 284, 302, 330, 444, 489, 506, 515, 528, 601], "ζ = 3/4*": [-18, 21, 48, 70, 71, 117, 123, 138, 167, 176, 200, 216, 242, 252, 271, 283, 304, 328, 445, 491, 503, 517, 528, 601], "ζ = 1": [-19, 21, 48, 64, 71, 113, 124, 143, 164, 170, 201, 221, 243, 252, 272, 282, 305, 327, 447, 492, 500, 518, 528, 600]}, "(0, 0, ζ)": {"ζ = 0": [-23, 0, 0, 0, 66, 133, 139, 146, 175, 183, 194, 235, 242, 243, 253, 281, 330, 359, 441, 450, 485, 500, 600, 645], "ζ = 1/8*": [-19, 14, 36, 47, 69, 135, 137, 146, 173, 187, 196, 228, 239, 249, 249, 278, 326, 364, 442, 450, 485, 499, 602, 644], "ζ = 1/4*": [-10, 29, 65, 74, 92, 133, 140, 144, 169, 197, 199, 220, 229, 237, 257, 270, 317, 371, 443, 449, 486, 495, 605, 640], "ζ = 3/8*": [11, 40, 79, 84, 126, 130, 138, 155, 167, 201, 208, 215, 217, 220, 259, 263, 311, 377, 444, 448, 486, 491, 609, 637], "ζ = 1/2": [15, 44, 84, 87, 130, 135, 141, 167, 169, 202, 203, 205, 212, 225, 252, 265, 309, 379, 445, 447, 487, 489, 611, 635]}}, "density_of_states": {"bin_width_cm-1": 40, "percent_of_modes": [3, 9, 10, 12, 8, 13, 9, 6, 4, 1, 0, 7, 9, 2, 2, 4, 0], "percent_imaginary": 0.3}, "mean_frequency_cm-1": null, "zero_point_energy_meV_per_atom": null, "vibrational_entropy_J_per_K_mol_atoms": null, "isochoric_heat_capacity_J_per_K_mol_atoms": null}, "structure": {"cell": {"a": 5.243, "b": 8.189, "c": 5.242, "beta": 101.89}, "sites": [["Mn", "2a", 0, 0, 0], ["Zr", "2d", 0, 0.5, 0.5], ["F", "4i", 0.2511, 0, 0.7445], ["F", "8j", 0.2351, 0.3425, 0.7378]], "relaxed_in": "r²SCAN+U+rVV10 (U = 1.7 eV on Mn)", "starting_structure": "a calculated one from the Alexandria database"}, "ground_state": {"method": "r²SCAN+U+rVV10", "program": "our DFT code", "energy_above_hull_meV_per_atom": 98, "magnetic_order": "ferromagnetic", "kind_of_order_is_decided_in_this_method": false}, "notes_on_the_results": {"notes": ["There are imaginary modes at 2 of the 6 wavevectors that were calculated. The lowest calculated mode is 23i cm⁻¹ at Γ. It has 43% of its kinetic energy on Mn, 30% on Zr and 27% on F. Mn moves furthest. So the crystal would probably distort at 0 K, unless zero-point motion prevents it. Heat can make such a structure stable, which harmonic phonons can't show.", "The sums over the modes don't count as values, since they need every mode to be real. With every imaginary mode, which is 0.3% of all, taken as a real one of the same size, the sums over the zone give a mean frequency of 262 cm⁻¹, a zero-point energy of 48.7 meV per atom, and at 298 K an entropy of 27.6 and a heat capacity of 21.2 J/(K·mol of atoms). The lowest gap in the spectrum runs from 389 to 439 cm⁻¹.", "The forces are those of its calculated ferromagnetic order at 0 K.", "The remaining notes are on the crystal's structure and ground state.", "Another structure of this formula, one from our own calculations in space group C2/m too but with its atoms arranged differently, lies 97 meV per atom below the crystal.", "The magnetic order is undecided, since the lowest states are too close to rank with confidence.", "The gap depends on the order: in r²SCAN+U+rVV10 and on the same k-points, another state, with opposed spins and no net moment, has a gap that is 0.24 eV wider."]}, "run_times": {"this_property": ["Our DFT code, r²SCAN+U+rVV10 single point (8 atoms, 128 k-points, spin-polarised): 23 s on 4 vCPUs (Intel Xeon).", "Our DFT code, r²SCAN+U+rVV10 single point, 68 runs (spin-polarised): from 7 s (8 atoms, 128 k-points) to 26 s (16 atoms, 64 k-points) on 16 vCPUs (Intel Xeon), summing to 18 min.", "Our DFT code, PBEsol+U single point (8 atoms, 84 k-points, spin-polarised): 13 s on 4 vCPUs (Intel Xeon).", "Our DFT code, PBEsol+U relaxation, 2 runs (8 atoms, 84 k-points, spin-polarised): 13 s (2 steps) and 23 s (8 steps) on 4 vCPUs (Intel Xeon).", "Our DFT code, PBEsol+U relaxation (8 atoms, 288 k-points, spin-polarised, 2 steps): 7 s on 16 vCPUs (Intel Xeon).", "Our DFT code, PBEsol+U single point with band energies (8 atoms, 288 k-points, bands at 160 k-points, spin-polarised): 9 s on 16 vCPUs (Intel Xeon).", "Our DFT code, PBEsol+U single point with band energies, 2 runs (8 atoms, 288 k-points, spin-polarised): 24 s (bands at 50 k-points) and 28 s (bands at 82 k-points) on 4 vCPUs (Intel Xeon).", "Our DFT code, PBEsol+U DFPT permittivity and Born charges with their ground state (8 atoms, 84 k-points, further k-points of its own for the field's response, spin-polarised): 18 s on 16 vCPUs (Intel Xeon).", "phonopy, phonon spectrum and thermal properties from given force constants (8 atoms): 3 s on 4 vCPUs (AMD EPYC).", "phonopy, phonon density of states from given force constants (8 atoms): 2 s on 4 vCPUs (AMD EPYC).", "phonopy, phonon dispersion from given force constants (8 atoms): 1 s on 4 vCPUs (AMD EPYC).", "Together these used 5.2 vCPU-hours."]}}